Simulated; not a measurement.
{"formula": "Ni8IrS8", "space_group": "Fm-3m", "property": "Mössbauer parameters", "of": {"nucleus": "193Ir"}, "method": {"name": "r²SCAN", "program": "dft", "known_error": "In our tests its isomer shifts missed 7 measured ones by 0.12 mm/s on average, of a range of 2.5, but none was in an alloy."}, "notes": ["The parameters are for atoms at rest. They are calculated with harder PAW data than usual. Velocities are for the γ ray of 73 keV.", "The hyperfine field rests on the calculated magnetic order, leaves out its orbital and dipolar parts, which can be as large, and isn't given as a value. It has hardly been tested at this nucleus, and may be several times off.", "The isomer shift is against Ir metal, from the density at the nucleus by a straight line that is fitted to the measured shifts of 7 sites. So few sites make the known error itself unsure, and five of them are complex ions, which we calculated in salts of our own choice.", "The values leave out spin–orbit coupling."], "caution": "The crystal's structure or ground state is in some doubt; see the notes after the results.", "structure": {"cell": {"a": 9.971}, "sites": [["Ni", "32f", 0.3731, 0.3731, 0.3731], ["Ir", "4a", 0, 0, 0], ["S", "8c", 0.25, 0.25, 0.25], ["S", "24e", 0.2409, 0, 0]], "relaxed_in": "r²SCAN", "starting_structure": "a guess, made by putting other elements into another crystal's structure, and relaxing or resizing it with learned potentials"}, "values": {"sites": {"Ir": {"isomer_shift_mm_per_s": -1.04, "quadrupole_splitting_mm_per_s": 0, "contact_hyperfine_field_T": null}}}, "ground_state": {"method": "r²SCAN", "program": "dft", "energy_above_hull_meV_per_atom": 0, "magnetic_order": "ferromagnetic", "kind_of_order_is_decided_in_this_method": false}, "notes_on_the_results": {"notes": ["At Ir the calculation gives a contact hyperfine field of −3.8 T, counted as positive along the crystal's net spin moment.", "By Löwdin's projections, Ir's d orbitals hold 7.83 electrons. These counts move charge from anions to cations, so they compare only between sites with like neighbours, and to about 0.03 electron.", "The remaining notes are on the crystal's structure and ground state.", "The magnetic order is undecided, since the lowest states are too close to rank with confidence. DFT often gives a metal weak moments that the real one lacks, so this one's may not be real."]}, "run_times": {"this_property": ["r²SCAN single point with electric field gradients, 2 runs (17 atoms, spin-polarised, 800 eV cutoff): 32 s (7×7×7 k-mesh) and 45 s (9×9×9 k-mesh) on 16 vCPUs (AMD EPYC).", "r²SCAN single point (17 atoms, 432 k-points, spin-polarised): 19 s on 16 vCPUs (AMD EPYC).", "Together these used 26 vCPU-minutes."]}}